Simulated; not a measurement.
{"formula": "Th5Sn3", "space_group": "P6_3/mcm", "property": "Mössbauer parameters", "of": {"nucleus": "119Sn"}, "method": {"name": "r²SCAN", "program": "dft", "known_error": "In our tests its isomer shifts missed 27 measured ones by 0.12 mm/s on average, and its splittings were typically a quarter off, and too large for tin(II)."}, "notes": ["The parameters are for atoms at rest. Velocities are for the γ ray of 23.87 keV. The splitting has the sign of eQVzz, for the excited level's tabulated quadrupole moment Q of −132 mb (Stone, IAEA, INDC(NDS)-0833, 2021).", "The isomer shift is against CaSnO₃ or SnO₂, from the density at the nucleus by a straight line that is fitted to the measured shifts of 27 sites. How well it ranks similar crystals hasn't been tested.", "Spin–orbit coupling is left out, which can move the gradients at and beside Th and Sn. In our tests it moved some heavy elements' by next to nothing, and Bi's in Bi₂Se₃ by over half.", "Where the asymmetry is near 1, the signs and Vzz's axis say little."], "caution": "The crystal's structure or ground state is in some doubt; see the notes after the results.", "structure": {"cell": {"a": 9.444, "c": 6.482}, "sites": [["Th", "4d", "1/3", "2/3", 0], ["Th", "6g", 0.2553, 0, 0.25], ["Sn", "6g", 0.6137, 0, 0.25]], "relaxed_in": "r²SCAN", "starting_structure": "a measured one from the Crystallography Open Database"}, "values": {"sites": {"Sn": {"isomer_shift_mm_per_s": 1.81, "quadrupole_splitting_mm_per_s": 0.63, "Vzz_1e21_V_per_m2": -6.78, "asymmetry": 0.9, "Vzz_axis": "at right angles to c"}}}, "ground_state": {"method": "r²SCAN", "program": "dft", "energy_above_hull_meV_per_atom": 10, "magnetic_order": "none"}, "notes_on_the_results": {"notes": ["By Löwdin's projections, Sn's valence shell holds 1.31 s and 2.98 p electrons, of which the p orbital along the axis of Vzz holds 1.01 electrons, and the two across it 0.98 each on average. These counts move charge from anions to cations, so they compare only between sites with like neighbours, and to about 0.03 electron. In our tests an imbalance of under 0.2 electron followed the gradient poorly. In a few test crystals an s electron was worth about +3.6 mm/s of shift, and a p electron −0.4.", "The remaining notes are on the crystal's structure and ground state.", "Learned potentials relaxed some other structures of this formula and put them higher, and DFT didn't calculate them, so one may still be lower."]}, "run_times": {"this_property": ["r²SCAN single point with electric field gradients (16 atoms, 490 k-points): 21 s on 16 vCPUs (AMD EPYC).", "r²SCAN single point with electric field gradients (16 atoms, 216 k-points): 45 s on 4 vCPUs (AMD EPYC).", "r²SCAN single point (16 atoms, 216 k-points): 70 s on 4 vCPUs (AMD EPYC).", "Together these used 13 vCPU-minutes."]}}